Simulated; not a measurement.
{"formula": "Ca2MgAsP", "space_group": "Cmc2_1", "property": "Raman spectrum", "method": {"name": "harmonic modes at Γ, from force constants, Born charges and Raman tensors by perturbation theory in r²SCAN, with Placzek's formula for a powder's areas at 532 nm and 300 K, off resonance", "program": "The DFT code, with our own scripts for the modes, their symmetries and their areas", "known_error": "In our tests on 40 insulators, half of 110 measured Raman lines were met within 1.4%, and nine in ten within 7%; the line of largest area was the one that is measured strongest in 8 of 10 crystals (whose spectra we took from memory), and no efficiency was set against a measured one."}, "notes": ["Strongest means of largest area. Widths aren't calculated, and a narrow line may stand taller.", "Only a few kinds of bond are examined in naming a mode's motion, so it may also stretch others.", "The remaining notes are on the crystal's structure and ground state.", "The gap in r²SCAN is typically 20 to 30% too narrow, by our tests."], "caution": "Some of these results are doubtful; see the notes after them.", "structure": {"cell": {"a": 4.219, "b": 15.943, "c": 7.286}, "sites": [["Ca", "4a", 0, 0.0388, 0], ["Ca", "4a", 0, 0.2051, 0.35], ["Mg", "4a", 0, 0.4016, 0.1576], ["As", "4a", 0, 0.4375, 0.7951], ["P", "4a", 0, 0.1755, 0.7465]], "relaxed_in": "r²SCAN", "starting_structure": "a calculated one from the Open Quantum Materials Database"}, "values": {"lines_allowed_by_symmetry": 27, "strongest_line_cm-1": 208, "strongest_line_percent_of_area": 22, "strongest_line_efficiency_1e-9_per_cm_per_sr": 300, "total_efficiency_1e-9_per_cm_per_sr": 1400, "lines": [{"frequency_cm-1": 100, "symmetry": "A1", "area_percent_of_strongest": 11, "kinetic_energy_and_motion": "As 57%, Ca 27%"}, {"frequency_cm-1": 117, "symmetry": "A2", "area_percent_of_strongest": "<1", "kinetic_energy_and_motion": "As 67%, Ca 30%"}, {"frequency_cm-1": 125, "symmetry": "B1", "area_percent_of_strongest": "<1", "kinetic_energy_and_motion": "Ca 64%, As 28%"}, {"frequency_cm-1": 126, "symmetry": "B2", "area_percent_of_strongest": "<1", "kinetic_energy_and_motion": "Ca 52%, As 22%"}, {"frequency_cm-1": 131, "symmetry": "A1", "area_percent_of_strongest": 7, "kinetic_energy_and_motion": "Ca 85%"}, {"frequency_cm-1": 142, "symmetry": "A2", "area_percent_of_strongest": 20, "kinetic_energy_and_motion": "Ca 57%, As 32%"}, {"frequency_cm-1": 147, "symmetry": "A1", "area_percent_of_strongest": 9, "kinetic_energy_and_motion": "Ca 51%, As 22%, P 20%"}, {"frequency_cm-1": 153, "symmetry": "B2", "area_percent_of_strongest": "<1", "kinetic_energy_and_motion": "Ca 44%, As 33%"}, {"frequency_cm-1": 159, "symmetry": "B2", "area_percent_of_strongest": 1, "kinetic_energy_and_motion": "As 59%, Ca 32%"}, {"frequency_cm-1": 165, "symmetry": "A2", "area_percent_of_strongest": 6, "kinetic_energy_and_motion": "Ca 95%"}, {"frequency_cm-1": 170, "symmetry": "A1", "area_percent_of_strongest": 34, "kinetic_energy_and_motion": "Ca 53%, As 40%"}, {"frequency_cm-1": 171, "symmetry": "B1", "area_percent_of_strongest": 5, "kinetic_energy_and_motion": "Ca 44%, As 34%"}, {"frequency_cm-1": 176, "symmetry": "A2", "area_percent_of_strongest": 10, "kinetic_energy_and_motion": "P 45%, Mg 37%, Ca 17%"}, {"frequency_cm-1": 188, "symmetry": "B2", "area_percent_of_strongest": 5, "kinetic_energy_and_motion": "Ca 66%"}, {"frequency_cm-1": 188, "symmetry": "A1", "area_percent_of_strongest": 86, "kinetic_energy_and_motion": "Ca 70%, As 24%"}, {"frequency_cm-1": 201, "symmetry": "B2", "area_percent_of_strongest": 27, "kinetic_energy_and_motion": "Ca 37%, As 32%, Mg 20%"}, {"frequency_cm-1": 208, "symmetry": "A1", "area_percent_of_strongest": 100, "kinetic_energy_and_motion": "Mg 36%, P 30%, Ca 27%"}, {"frequency_cm-1": 209, "symmetry": "B1", "area_percent_of_strongest": 32, "kinetic_energy_and_motion": "Ca 53%, P 27%, Mg 17%"}, {"frequency_cm-1": 229, "symmetry": "A1", "area_percent_of_strongest": 43, "kinetic_energy_and_motion": "Mg 38%, Ca 27%, P 27%; stretches Mg–As"}, {"frequency_cm-1": 236, "symmetry": "A1", "area_percent_of_strongest": 16, "kinetic_energy_and_motion": "P 57%, Mg 29%"}, {"frequency_cm-1": 240, "symmetry": "B2", "area_percent_of_strongest": 2, "kinetic_energy_and_motion": "Ca 57%, P 32%"}, {"frequency_cm-1": 245, "symmetry": "B2", "area_percent_of_strongest": 2, "kinetic_energy_and_motion": "P 74%, Ca 19%"}, {"frequency_cm-1": 285, "symmetry": "B2", "area_percent_of_strongest": 2, "kinetic_energy_and_motion": "Ca 51%, Mg 43%"}, {"frequency_cm-1": 307, "symmetry": "B2", "area_percent_of_strongest": 9, "kinetic_energy_and_motion": "Mg 75%, P 20%; stretches Mg–As and Mg–P"}, {"frequency_cm-1": 332, "symmetry": "A1", "area_percent_of_strongest": 31, "kinetic_energy_and_motion": "Mg 60%, P 29%; stretches Mg–P and Mg–As"}, {"frequency_cm-1": 350, "symmetry": "B1", "area_percent_of_strongest": "<1", "kinetic_energy_and_motion": "Mg 57%, P 42%; stretches Mg–P"}, {"frequency_cm-1": 351, "symmetry": "A2", "area_percent_of_strongest": 2, "kinetic_energy_and_motion": "Mg 57%, P 42%; stretches Mg–P"}], "optical_modes_by_where_symmetry_allows_them": {"Raman": "5A2", "Raman and infrared": "9A1 + 4B1 + 9B2"}, "mean_electronic_permittivity": 7.42}, "ground_state": {"method": "r²SCAN", "program": "dft", "energy_above_hull_meV_per_atom": 0, "magnetic_order": "none"}, "notes_on_the_results": {"notes": ["The line at 188 cm⁻¹ is 86% as strong as the strongest, so a small error could make them change places.", "A spectrum might not resolve the strongest and the line at 209.0 cm⁻¹. As one line, they would have an efficiency of 399 × 10⁻⁹ per cm and steradian, but only vibrations that symmetry makes equal count as one line here.", "In the vibration at 208 cm⁻¹, with the largest move of an atom taken as 0.1 Å, the first-order changes of length include −0.05 to +0.12 Å for Mg–As (2.70 to 2.75 Å long, and changing most at 2.75), −0.10 to +0.08 Å for Ca–P (2.86 to 2.94 Å long, and changing most at 2.94) and 0.00 to +0.02 Å for Ca–As (3.04 to 3.13 Å long, and changing most at 3.13).", "For the three strongest lines, the sites with at least 15% of the kinetic energy are: Mg (36%), P (30%) and Ca2 (26%) in the A1 line at 208 cm⁻¹; Ca1 (65%) and As (24%) in the A1 line at 188 cm⁻¹; Mg (38%), P (27%) and Ca2 (18%) in the A1 line at 229 cm⁻¹. An element's sites are numbered in the structure's order.", "With a least direct gap of only 1.89 eV in r²SCAN, the Raman strengths are rough, and in our test a gap of 1.2 eV gave ZnO the wrong strongest line. They grow fast as a gap narrows, so any error in the gap shows in them, and a laser of 2.33 eV that is near the real gap, or above it, gives other strengths, by resonance.", "Polar modes are given at their transverse frequencies, with only the Raman area that is scattered within about 15 cm⁻¹ of those. Their longitudinal and oblique waves scatter at other frequencies, up to 389 cm⁻¹, and are left out of the lines, the total and the shares.", "A separate calculation of its harmonic spectrum, by frozen waves, found no imaginary mode at its own wavevectors."]}, "run_times": {"this_property": ["r²SCAN DFPT Γ-point phonons, permittivity and Born charges with their ground state (10 atoms, 60 k-points, further k-points of its own for the field's response): 48 s on 16 vCPUs (Intel Xeon).", "r²SCAN DFPT Raman tensors and χ⁽²⁾ with their ground state (10 atoms, 48 k-points, 162-point k-mesh for the density and further k-points of its own for the field's response): 4.5 min on 16 vCPUs (Intel Xeon).", "Together these used 85 vCPU-minutes."]}}